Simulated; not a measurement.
{"formula": "SnCl4", "space_group": "P2_1/c", "property": "electric field gradients and quadrupole couplings", "method": {"name": "r²SCAN+rVV10", "program": "dft", "known_error": "In our tests on 74 crystals, 83 quadrupole couplings of various elements lay typically 10% from the measured ones, and within 25% four times in five, though small ones can be far off."}, "notes": ["The gradients are for atoms at rest. Vzz is the tensor's principal value of largest size. A coupling is the size of eQVzz/h, for the isotope's tabulated quadrupole moment Q (Stone, IAEA, INDC(NDS)-0833, 2021). A site's number counts its element's sites in the structure's order.", "Spin–orbit coupling is left out, which can move the gradients at and beside Sn. In our tests it moved some heavy elements' by next to nothing, and Bi's in Bi₂Se₃ by over half.", "The remaining notes are on the crystal's structure and ground state.", "In a crystal of molecules, the gap in r²SCAN+rVV10 was typically 35 to 45% narrower than by G₀W₀ in our tests."], "caution": "Some of these results are doubtful; see the notes after them.", "structure": {"cell": {"a": 9.62, "b": 6.519, "c": 9.727, "beta": 102.24}, "sites": [["Sn", "4e", 0.2479, 0.0807, 0.3733], ["Cl", "4e", 0.058, 0.077, 0.1842], ["Cl", "4e", 0.1878, 0.5871, 0.0601], ["Cl", "4e", 0.3128, 0.0873, 0.9346], ["Cl", "4e", 0.436, 0.5861, 0.8104]], "relaxed_in": "r²SCAN+rVV10", "starting_structure": "a calculated one from the Materials Project"}, "values": {"sites": {"Sn": {"Vzz_1e21_V_per_m2": 0.84, "asymmetry": 0.85}, "Cl1": {"Vzz_1e21_V_per_m2": 24.4, "asymmetry": 0.01, "Vzz_axis": "towards a neighbouring Sn", "isotope": "35Cl", "quadrupole_coupling_size_MHz": 48.2, "highest_NQR_line_MHz": 24.1}, "Cl2": {"Vzz_1e21_V_per_m2": 24.6, "asymmetry": 0.03, "Vzz_axis": "towards a neighbouring Sn", "isotope": "35Cl", "quadrupole_coupling_size_MHz": 48.5, "highest_NQR_line_MHz": 24.3}, "Cl3": {"Vzz_1e21_V_per_m2": 24.6, "asymmetry": 0.02, "Vzz_axis": "towards a neighbouring Sn", "isotope": "35Cl", "quadrupole_coupling_size_MHz": 48.6, "highest_NQR_line_MHz": 24.3}, "Cl4": {"Vzz_1e21_V_per_m2": 24.0, "asymmetry": 0.02, "Vzz_axis": "towards a neighbouring Sn", "isotope": "35Cl", "quadrupole_coupling_size_MHz": 47.4, "highest_NQR_line_MHz": 23.7}}}, "ground_state": {"method": "r²SCAN+rVV10", "program": "dft", "energy_above_hull_meV_per_atom": 0, "magnetic_order": "none"}, "notes_on_the_results": {"notes": ["By Löwdin's projections, Cl1's p orbital along the axis of Vzz holds 1.52 electrons, and the two across it 1.92 each on average; Cl2's p orbital along the axis of Vzz holds 1.52 electrons, and the two across it 1.92 each on average; Cl3's p orbital along the axis of Vzz holds 1.52 electrons, and the two across it 1.92 each on average. These counts move charge from anions to cations, so they compare only between sites with like neighbours, and to about 0.03 electron. In our tests such counts followed large changes of a gradient, but not always those of about 10%.", "Where the asymmetry is near 1, Vzz's sign and axis say little."]}, "run_times": {"this_property": ["r²SCAN+rVV10 single point with electric field gradients (20 atoms, 72 k-points): 12 s on 16 vCPUs (AMD EPYC).", "r²SCAN+rVV10 single point (20 atoms, 72 k-points): 18 s on 16 vCPUs (AMD EPYC).", "Together these used 8.0 vCPU-minutes."]}}